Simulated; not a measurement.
{"formula": "YRh2Sb", "space_group": "P2_1/m", "property": "Mössbauer parameters", "of": {"nucleus": "121Sb"}, "method": {"name": "r²SCAN", "program": "dft", "known_error": "In our tests its isomer shifts missed 16 measured ones by 0.5 mm/s on average, and its quadrupole couplings missed 83 measured ones of various elements, three of them Sb's, by 10% in the median."}, "notes": ["The parameters are for atoms at rest. Velocities are for the γ ray of 37.13 keV. The coupling is eQVzz, for the ground level's tabulated quadrupole moment Q of −543 mb (Stone, IAEA, INDC(NDS)-0833, 2021).", "The isomer shift is against InSb, from the density at the nucleus by a straight line that is fitted to the measured shifts of 16 sites. In our tests that line put InSb itself at +0.47 mm/s, and not at zero. How well it ranks similar crystals hasn't been tested.", "Spin–orbit coupling is left out, which can move the gradients at and beside Sb. In our tests it moved some heavy elements' by next to nothing, and Bi's in Bi₂Se₃ by over half."], "values": {"sites": {"Sb": {"isomer_shift_mm_per_s": 2.48, "quadrupole_coupling_mm_per_s": -4.1, "Vzz_1e21_V_per_m2": 9.34, "asymmetry": 0.02, "Vzz_axis": "at 41° to its shortest bond (to Rh)"}}}, "structure": {"cell": {"a": 5.236, "b": 4.585, "c": 6.366, "beta": 97.71}, "sites": [["Y", "2e", 0.1833, 0.25, 0.2189], ["Rh", "2e", 0.6623, 0.25, 0.0514], ["Rh", "2e", 0.686, 0.25, 0.5007], ["Sb", "2e", 0.2774, 0.25, 0.7218]], "relaxed_in": "r²SCAN", "starting_structure": "a calculated one from the Alexandria database"}, "ground_state": {"method": "r²SCAN", "program": "dft", "energy_above_hull_meV_per_atom": 74, "magnetic_order": "none"}, "notes_on_the_results": {"notes": ["By Löwdin's projections, Sb's valence shell holds 1.46 s and 3.46 p electrons, of which the p orbital along the axis of Vzz holds 1.14 electrons, and the two across it 1.16 each on average. These counts move charge from anions to cations, so they compare only between sites with like neighbours, and to about 0.03 electron. In our tests an imbalance of under 0.2 electron followed the gradient poorly. In a few test crystals an s electron was worth about −19 mm/s of shift, and a p electron +1."]}, "run_times": {"this_property": ["r²SCAN single point with electric field gradients, 2 runs (8 atoms): 26 s (1,200 k-points) and 35 s (2,574 k-points) on 16 vCPUs (Intel Xeon).", "r²SCAN single point (8 atoms, 588 k-points): 18 s on 16 vCPUs (Intel Xeon).", "Together these used 21 vCPU-minutes."]}}